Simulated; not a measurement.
{"formula": "Tl2Cu(SeO4)2·6H2O", "space_group": "P2_1/c", "property": "surface energy and band edges", "of": {"face": "(0 1 0)", "termination": "O, with H at 0.68 Å beneath it as cut"}, "method": {"name": "r²SCAN on a slab, with HSE06 for the band edges that are marked so", "program": "dft", "known_error": "Magnets with a gap are untested, and on ten faces of other crystals ionisation energies were on average 0.8 eV too low in r²SCAN and 0.4 eV off in HSE06, and up to 1.7 and 1.1 too low."}, "notes": ["The slab was started in the crystal's magnetic order, and no other was tried at the face.", "The band edges are the crystal's own, and leave out the face's states in the gap.", "The moments are sizes, for each element's outermost atoms, however deep those lie. Each is within a sphere whose radius is about 0.4 of its atom's shortest bond, so a change in that bond at the face changes the value by that alone.", "The cut parts a slightly buckled plane of atoms, and a face that ends in the whole plane can have very different values.", "The cut breaks 7.0 Tl–O (2.93 to 3.28 Å) bonds per nm², besides 7.0 H···O (1.68 to 1.79 Å) hydrogen bonds, for the two new faces together.", "The slab's atoms weren't shaken in DFT, so any distortion that orders the orbitals at the face may have been missed. In our tests with a U on six faces whose ions have a choice of orbitals, shaking lowered two surface energies, by 12 and 23%.", "The slab is bare and stoichiometric. A learned potential (PET-OMat) chose its cut and starting positions, from which r²SCAN relaxed it, with its middle held. A reconstruction may have been missed.", "The remaining notes are on the crystal's structure and ground state.", "r²SCAN can choose the wrong magnetic order, or give one to a crystal that really has none."], "caution": "Some of these results are doubtful; see the notes after them.", "structure": {"cell": {"a": 6.3, "b": 12.478, "c": 9.357, "beta": 104.55}, "sites": [["Tl", "4e", 0.3458, 0.1502, 0.6272], ["Cu", "2a", 0, 0, 0], ["H", "4e", 0.0105, 0.1905, 0.8328], ["H", "4e", 0.0707, 0.6011, 0.785], ["H", "4e", 0.0873, 0.1211, 0.2305], ["H", "4e", 0.3137, 0.636, 0.5332], ["H", "4e", 0.3101, 0.0861, 0.1922], ["H", "4e", 0.3257, 0.5559, 0.4046], ["Se", "4e", 0.2719, 0.6364, 0.1067], ["O", "4e", 0.031, 0.6706, 0.1332], ["O", "4e", 0.0388, 0.1166, 0.8076], ["O", "4e", 0.1564, 0.1071, 0.1489], ["O", "4e", 0.2424, 0.5657, 0.955], ["O", "4e", 0.2837, 0.5613, 0.4993], ["O", "4e", 0.4078, 0.5614, 0.2462], ["O", "4e", 0.4179, 0.7451, 0.0994]], "relaxed_in": "r²SCAN", "starting_structure": "a calculated one from the Materials Project", "slab": {"atoms": 124, "thickness_A": 25.0, "surface_cell": {"a": 6.3, "b": 9.36, "gamma": 104.5}}}, "values": {"surface_energy_J_per_m2": 0.24, "ionisation_energy_eV": 6.1, "electron_affinity_eV": 4.57, "ionisation_energy_hse06_eV": 7.48, "electron_affinity_hse06_eV": 3.25, "gap_at_face_eV": 1.43, "empty_surface_states_below_conduction_bottom_eV": 0.1, "tensile_surface_stress_averaged_over_directions_N_per_m": 0.1, "outer_atoms_move_out_from_slab_middle_A": {"O": -0.21}, "moment_within_spheres_of_topmost_atoms_μB": {"Cu": 0.74}, "their_moment_within_spheres_in_the_crystal_μB": {"Cu": 0.75}}, "ground_state": {"method": "r²SCAN", "program": "dft", "energy_above_hull_meV_per_atom": 0, "magnetic_order": "ferromagnetic", "kind_of_order_is_decided_in_this_method": false}, "notes_on_the_results": {"notes": ["Relaxing moves O atoms by up to 1.8 Å, so the values are of a face that has rearranged, and may no longer end as it was cut.", "The values leave out spin–orbit coupling, which takes the crystal's gap from 1.53 to 1.52 eV, and can move both band edges.", "The remaining notes are on the crystal's structure and ground state.", "The magnetic order is undecided, since the lowest states are too close to rank with confidence.", "Without a U, the gap in r²SCAN of a compound with moments on an open d shell can be several times too narrow."]}, "run_times": {"this_property": ["The learned potential PET-OMat, first guess at the structure, which DFT may not use (62 atoms): 13 s on 4 vCPUs (AMD EPYC).", "The learned potential PET-OMat, screening and relaxations of candidate slabs, 5 runs: from 10 s (at most 96 atoms) to 28 min (at most 200 atoms, 13 faces) on 16 vCPUs, summing to 41 min.", "r²SCAN relaxation in a fixed cell, 8 runs (spin-polarised, cell with vacuum): from 1.7 min (62 atoms, 6 k-points, 6 steps) to 17 min (186 atoms, 8 k-points, 14 steps) on 16 vCPUs (Intel Xeon), summing to 50 min.", "r²SCAN single point, 15 runs (spin-polarised): from 34 s (62 atoms, 32 k-points) to 7.0 min (186 atoms, 10 k-points, cell with vacuum) on 16 vCPUs (Intel Xeon), summing to 38 min.", "r²SCAN single point with band energies, 5 runs (spin-polarised): from 29 s (62 atoms, 12 k-points, bands at 1 k-point) to 18 min (186 atoms, 10 k-points, bands at 17 k-points, cell with vacuum) on 16 vCPUs (Intel Xeon), summing to 44 min.", "HSE06 single point (62 atoms, 12 k-points, spin-polarised): 1.8 min on 32 vCPUs (Intel Xeon).", "HSE06 single point, 2 runs (spin-polarised, cell with vacuum): 2.2 min (62 atoms, 4 k-points) and 5.3 min (124 atoms, 2 k-points) on 16 vCPUs (Intel Xeon).", "Together these used 49 vCPU-hours.", "These runs were for 4 cuts of its faces together."]}}